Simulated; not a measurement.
{"formula": "Eu6OsO12", "space_group": "R-3", "property": "orbital make-up of the electronic states", "method": {"name": "r²SCAN, with Löwdin's projections of the states", "program": "our DFT code", "known_error": "In our tests on 61 crystals, our DFT code and VASP agreed within 0.05 eV on a centre and 1 point on a share nine times in ten, but another choice of orbitals often changes a share by 10 to 60% of itself, and typically moves a centre by 0.1 eV, or by 0.3 for an early metal's d and 0.7 for a metal's p."}, "notes": ["Our DFT code projects the states on free atoms' orbitals, made orthogonal by Löwdin's method, and our own script averages over energy, so counts and shares are approximate.", "A shell's centre is the mean energy of the middle 80% of its filled states, over all its element's atoms, and its marks are the means around their 10% and 90% points. Its count includes its share of the bonds, so a formally empty shell has one too.", "What a shell has below the lowest energy that is counted, as in the 2s bands of N, O and F, is left out, so its count can be short.", "Energies are from the Fermi level, and states are counted down to −12 eV. A shell may have gaps between its marks, so its centre is a mean and needn't be a level. Weight in a distant band can pull a mark far out, and the centre too.", "Densities of states are of both spins, and are converged to about 5%, except beside narrow peaks and in dips. Those at the Fermi level are averaged over about 0.1 eV, so beside a steep edge they take in its tail.", "The rest of the states lies in shells that aren't named, such as most elements' outer s, or in no orbital, as between the atoms. Most metals' empty p shells aren't projected on, so their neighbours' counts and shares take in part of that weight.", "The d shell of Eu is wide enough to take in part of the neighbours' states, so its weight in the filled states and at the Fermi level can be too high.", "These states are calculated without spin–orbit coupling, which would split Eu 4f and Os 5d.", "The remaining notes are on the crystal's structure and ground state.", "r²SCAN can make the volume of a compound of divalent Eu 5% too small. It also binds trivalent Eu too weakly, by about 0.6 eV for each Eu atom beyond its usual error, in our test against measurement.", "The magnetic orders were compared without spin–orbit coupling, which is strong on Os, and can change which is lowest.", "r²SCAN can give a metal moments that are too large, or that the real one lacks, and can choose the wrong order."], "caution": "The crystal's structure or ground state is in some doubt; see the notes after the results.", "structure": {"cell": {"a": 9.911, "c": 9.565}, "sites": [["Eu", "18f", 0.0464, 0.2563, 0.6498], ["Os", "3a", 0, 0, 0], ["O", "18f", 0.0334, 0.2261, 0.402], ["O", "18f", 0.0432, 0.1823, 0.8923]], "relaxed_in": "r²SCAN", "starting_structure": "a guess, made by putting other elements into another crystal's structure, and relaxing or resizing it with learned potentials"}, "values": {"filled_shells": {"Eu 5d": {"electrons_per_atom": 1.1, "centre_eV": -3.43, "lower_mark_eV": -5.1, "upper_mark_eV": -2.0}, "Eu 4f": {"electrons_per_atom": 6.2, "centre_eV": -1.21, "lower_mark_eV": -2.3, "upper_mark_eV": -0.6}, "Os 5d": {"electrons_per_atom": 5.0, "centre_eV": -5.35, "lower_mark_eV": -6.6, "upper_mark_eV": -0.4}, "O 2p": {"electrons_per_atom": 4.8, "centre_eV": -3.05, "lower_mark_eV": -5.3, "upper_mark_eV": -1.7}}, "states_at_the_fermi_level_per_eV_per_atom": 0.71, "mean_states_per_eV_per_atom_in_ranges_from_the_fermi_level": {"−1.5 to 0 eV": 1.02, "−0.3 to 0 eV": 0.34, "0 to 0.3 eV": 0.73, "0 to 1.5 eV": 0.35}, "shares_at_the_fermi_level_percent": {"Eu 4f": 43, "O 2p": 28, "Os 5d": 23, "Eu 5d": 3, "the rest": 3}, "states_at_the_fermi_level_per_eV_per_atom_of_its_element": {"Eu 5d": 0.074, "Eu 4f": 0.97, "Os 5d": 3.06, "O 2p": 0.32}}, "ground_state": {"method": "r²SCAN", "program": "our DFT code", "energy_above_hull_meV_per_atom": 0, "magnetic_order": "ferromagnetic", "kind_of_order_is_decided_in_this_method": false}, "notes_on_the_results": {"notes": ["Within 1.5 eV of the Fermi level the density of states, per eV and atom and averaged over about 0.1 eV, is highest (3.19) at −0.90 eV. It stays above half of that from −1.08 to −0.78 eV. Within 1.5 eV of the Fermi level it is lowest (0.002) at the upper end of that range.", "The remaining notes are on the crystal's structure and ground state.", "Its Eu has a moment of about 6 μB, which marks it as trivalent, or nearly so. The real trivalent ion has no moment in its ground state, since its orbital moment, which is left out here, cancels its spin. r²SCAN also puts its one empty majority-spin 4f level at or just above the Fermi level, which closes any real gap or makes it far too narrow.", "The magnetic order is undecided, since the lowest states are too close to rank with confidence.", "The Os ions lie on a symmetry axis and, by a rough count from the net moment, may have their d level partly filled, and no run started from a Jahn–Teller distortion that alternates from ion to ion. So r²SCAN could have missed a gap that needs such a distortion, or an order of the orbitals or charges.", "r²SCAN puts europium's filled 4f states too high, which often closes a gap, and then makes its magnetic order unreliable. In that functional the crystal's electrons nearly fill whole bands, so the real one may well be a semiconductor.", "Spin–orbit coupling takes the ground state's density of states at the Fermi level from 0.71 to 0.53 per eV per atom. So large a change may come from a sharp peak, and is then unreliable."]}, "run_times": {"this_property": ["Our DFT code, r²SCAN single point with density of states (19 atoms, 6×6×6 k-mesh, 11×11×11 k-mesh for the density of states, spin-polarised): 1.8 min on 16 vCPUs (AMD EPYC)."]}}